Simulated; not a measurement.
{"formula": "FePd4Au5", "space_group": "C2/m", "property": "orbital make-up of the electronic states", "method": {"name": "r²SCAN, with Löwdin's projections of the states", "program": "our DFT code", "known_error": "In our tests on 61 crystals, our DFT code and VASP agreed within 0.05 eV on a centre and 1 point on a share nine times in ten, but another choice of orbitals often changes a share by 10 to 60% of itself, and typically moves a centre by 0.1 eV, or by 0.3 for an early metal's d and 0.7 for a metal's p."}, "notes": ["Our DFT code projects the states on free atoms' orbitals, made orthogonal by Löwdin's method, and our own script averages over energy, so counts and shares are approximate.", "A shell's centre is the mean energy of the middle 80% of its filled states, over all its element's atoms, and its marks are the means around their 10% and 90% points. Its count includes its share of the bonds, so a formally empty shell has one too.", "Energies are from the Fermi level, and states are counted down to −12 eV. A shell may have gaps between its marks, so its centre is a mean and needn't be a level. Weight in a distant band can pull a mark far out, and the centre too.", "Densities of states are of both spins, and are converged to about 5%, except beside narrow peaks and in dips. Those at the Fermi level are averaged over about 0.1 eV, so beside a steep edge they take in its tail.", "The rest of the states lies in shells that aren't named, such as most elements' outer s, or in no orbital, as between the atoms. Most metals' empty p shells aren't projected on, so their neighbours' counts and shares take in part of that weight.", "These states are calculated without spin–orbit coupling, which would split Au 5d.", "The remaining notes are on the crystal's structure and ground state.", "r²SCAN puts the magnetic metals Cr, Fe and Co too low in energy beside many of their compounds, so one that has been made can seem unstable, most of all where that element is among its competing phases.", "r²SCAN can give a metal moments that are too large, or that the real one lacks, and can choose the wrong order."], "values": {"filled_shells": {"Fe 3d": {"electrons_per_atom": 6.4, "centre_eV": -3.84, "lower_mark_eV": -5.6, "upper_mark_eV": -1.1}, "Pd 4d": {"electrons_per_atom": 9.4, "centre_eV": -2.46, "lower_mark_eV": -4.9, "upper_mark_eV": -0.8}, "Au 5d": {"electrons_per_atom": 9.7, "centre_eV": -4.35, "lower_mark_eV": -6.2, "upper_mark_eV": -1.9}}, "states_at_the_fermi_level_per_eV_per_atom": 0.53, "mean_states_per_eV_per_atom_in_ranges_from_the_fermi_level": {"−1.5 to 0 eV": 1.04, "−0.3 to 0 eV": 0.53, "0 to 0.3 eV": 0.55, "0 to 1.5 eV": 0.48}, "shares_at_the_fermi_level_percent": {"Pd 4d": 37, "Fe 3d": 24, "Au 5d": 11, "the rest": 29}, "states_at_the_fermi_level_per_eV_per_atom_of_its_element": {"Fe 3d": 1.26, "Pd 4d": 0.48, "Au 5d": 0.12}}, "structure": {"cell": {"a": 14.689, "b": 2.839, "c": 8.011, "beta": 106.57}, "sites": [["Fe", "2a", 0, 0, 0], ["Pd", "4i", 0.1982, 0, 0.0993], ["Pd", "4i", 0.4038, 0, 0.7173], ["Au", "2c", 0, 0, 0.5], ["Au", "4i", 0.201, 0, 0.6011], ["Au", "4i", 0.4011, 0, 0.1882]], "relaxed_in": "r²SCAN", "starting_structure": "a calculated one from the Alexandria database"}, "ground_state": {"method": "r²SCAN", "program": "our DFT code", "energy_above_hull_meV_per_atom": 52, "magnetic_order": "ferromagnetic"}, "notes_on_the_results": {"notes": ["Within 1.5 eV of the Fermi level the density of states, per eV and atom and averaged over about 0.1 eV, is highest (1.68) at the lower end of that range. Within 1.5 eV of the Fermi level it is lowest (0.37) at +1.40 eV."]}, "run_times": {"this_property": ["Our DFT code, r²SCAN single point with density of states (10 atoms, 845 k-points, 5,184-point k-mesh for the density of states, spin-polarised): 7.6 min on 16 vCPUs (Intel Xeon)."]}}